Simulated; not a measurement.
{"title": "CH₂CH(CH₃)₂* → H* + CH₂C(CH₃)₂(g), at the two atoms of one dimer (Ge–CH₂CH(CH₃)₂ and Ge–H) on Si(001)-2×1, with its top layer of Ge", "sort": "β-hydride elimination", "process": "epitaxy on Si from the vapour, or its doping, pretreatment or contamination", "equation": "CH₂CH(CH₃)₂* → H* + CH₂C(CH₃)₂(g)", "surface": "Si(001)-2×1, with its top layer of Ge: rows of dimers, eight to a cell. It is clean but for the reacting site. The site is the two atoms of one dimer (Ge and Ge), of which the first bears CH₂CH(CH₃)₂ and the second H. In the equation, * marks a group on the surface.", "series": [{"series": "β-hydride elimination, as the reaction changes (crystal: Si; face: (001)-2×1; cover of the other sites: none; site: the two atoms of one dimer; other atom's group: H; top layers: with its top layer of Ge)", "what_changes": "the reaction", "here": "CH₂CH(CH₃)₂* → H* + CH₂C(CH₃)₂(g), at the two atoms of one dimer (Ge–CH₂CH(CH₃)₂ and Ge–H)"}, {"series": "β-hydride elimination, as the top layers change (reaction: CH₂CH(CH₃)₂* → H* + CH₂C(CH₃)₂(g); crystal: Si; face: (001)-2×1; cover of the other sites: none; site: the two atoms of one dimer; other atom's group: H)", "what_changes": "the top layers", "here": "with its top layer of Ge, at the two atoms of one dimer (Ge–CH₂CH(CH₃)₂ and Ge–H)"}, {"series": "β-hydride elimination, as the cover of the other sites changes (reaction: CH₂CH(CH₃)₂* → H* + CH₂C(CH₃)₂(g); crystal: Si; face: (001)-2×1; other atom's group: H; top layers: with its top layer of Ge; at the two atoms of one dimer (Ge–CH₂CH(CH₃)₂ and Ge–H))", "what_changes": "the cover of the other sites", "here": "none"}], "method": {"slab": "The slab has 7 atomic layers, and was built at the bulk's r²SCAN+rVV10 lattice constants. Its lowest two layers are held, as is the underside's ending of H. The top's reconstruction and cover were chosen, and weren't tested against others. For this record DFT relaxed all but the 64 held atoms of the slab's 158 (Ge₁₆Si₉₆C₄H₄₂), in a periodic cell of 15.37 by 15.37 Å at 90° (2.36 nm²) that is 27.5 Å high. Any DFT that went into making the slab beforehand, as for its lattice constants, was done in our DFT code, another plane-wave PAW code.", "dft": "Plane-wave PAW DFT in VASP 6.6.1, with a cutoff of 500 eV, the single k-point (0.25, 0.25), Gaussian smearing of 0.02 eV and a dipole correction. Each gas is one molecule in a box, at the same cutoff. The PAW datasets are VASP's C_GW_new, Ge_d, H_GW and Si, whose projectors are applied in real space on slabs. Structures were converged on r²SCAN+rVV10's own forces, to 0.03 eV/Å unless a doubt says otherwise, by our optimiser, in which a learned potential only chooses the next point. Each energy is then a single point from a fresh start, with its total moment held at a whole number. Where a closed shell on a slab had orbitals that polarise easily, or a narrow gap, a start with opposed moments was tried too, and a triplet if that won, if the gap was narrow or, in r²SCAN+rVV10, if one atom had filled and empty levels close together. A molecule with a small gap was tried at other total moments. Other methods began from r²SCAN+rVV10's moments, and on a slab kept an open shell's total. The lowest state is given, and that search can miss a lower one. The values in HSE06-D3(BJ), rev-vdW-DF2 and RPBE are such single points on r²SCAN+rVV10's structures, and not those methods' own minima or saddles. RPBE has no dispersion term, so can put a state that dispersion binds, as it does a large adsorbed molecule, far too high. Short launches in RPBE start each run, seed its spins, and print the charges of r²SCAN+rVV10's orbitals, which they then hold still. Their energies and forces, of which VASP can warn, aren't used.", "search": "Paths were searched with the potential PET-MAD (PET-MAD-S 1.6, learned from r²SCAN without spin), with D3(BJ) added. From 4 choices of reacting atoms it relaxed 103 poses with the bonds half made, tried to climb from 13 of them to saddles, and drove the bonds from 10 other starts, and found 8 paths, repeats included. The choices were of these sorts: the group's β H atom goes to the Ge atom that bore the alkyl; the group's β H atom goes to a surface Ge atom that is two bonds from its site; the group's β H atom goes to a surface Ge atom that is three or more bonds from its site. 2 of the lowest paths were then tried in DFT. The record gives one that runs downhill from the gas if there is one, and otherwise the lowest, preferring those without side reactions. Each saddle has a negative curvature in DFT, and was followed down on both sides. A lower path, or another reaction altogether, may exist.", "zero_point_terms": "They are harmonic, from the vibrations of 14 atoms at and around the reacting bonds, with all the others held. Each is for r²SCAN+rVV10's own states, and needn't suit a method whose value is between others. None is given for a value whose free molecule isn't wholly among those atoms. DFT's are from central differences of 0.03 Å, which soften the turning of an X–H, so that a free H₂'s or HF's reads up to about 200i cm⁻¹. "}, "known_errors": ["Too few measurements were found to check this sort of step. Against 2 barriers to ethylene's leaving from ethyl groups on Si(001), with and without Ge, with zero-point terms added and the lowest of our mechanisms for each, r²SCAN+rVV10 was off by 0.06 eV on average (3% of their mean size), and too high in 1. On the same structures the error was 0.17 eV (9%) in HSE06-D3(BJ), 0.16 eV (8%) in rev-vdW-DF2, 0.59 eV (31%) in RPBE. Both references rest on desorption peaks with an assumed prefactor, and are uncertain by about 15%. These checks, and any counts of repeated searches, are from calculations in our DFT code, another code. On our DFT code's structures for 81 cases, VASP's barriers and energies differed from that code's by a mean 0.016 eV in r²SCAN+rVV10 (1.4% of their mean size), by 0.009 eV or less in HSE06-D3(BJ) and RPBE (under 1%), and by 0.031 eV in rev-vdW-DF2 (3%). In the 38 quickest of 64 cases that were repeated whole, r²SCAN+rVV10's values differed by a median 0.013 eV (1%). But three of those searches ended with another path or site, and had values up to fourfold, or 1.5 eV, apart.", "In 94 random steps of this kind, a second search with two to four times the tries found a path more than 0.1 eV lower, or one with no barrier, in 6, where barriers averaged 1.0 eV. Six slower ones hadn't ended, and neither search can find a mechanism that wasn't among its routes.", "In our DFT code, a finer k-mesh moved barriers and reaction energies by under 0.01 eV on average (under 1%), and by 0.17 eV at most.", "Energies are electronic ones, extrapolated to no smearing, with no zero-point, thermal or entropy terms and no spin–orbit coupling. They hold for this slab and coverage, and the slab's size wasn't varied for this case."], "doubts": ["Some of these results are doubtful; see the notes after them."], "reacting_bonds": {"site_and_mechanism": "the group's β H atom goes to a surface Ge atom that is two bonds from its site", "bonds_to_form": ["H156–Ge7"], "bonds_to_break": ["C147–H156"], "bonds_free_to_break_or_stay": ["Ge11–C147", "Ge11–C146"]}, "outcome": "One saddle was found on the path. The path's largest rise is from the surface before the step to the products apart.", "values": [{"quantity": "barrier", "definition": "The energy of the saddle less that of the surface before the step. The path itself starts 0.06 eV above the latter, and no barrier between those two was calculated.", "eV": {"r²SCAN+rVV10": 1.34, "HSE06-D3(BJ)": 1.54, "rev-vdW-DF2": 1.32, "RPBE": 1.37}, "agreement": "The slab's 3 methods with dispersion span 0.22 eV, or 16% of r²SCAN+rVV10's value.", "zero_point_term_to_add_eV": {"r²SCAN+rVV10": -0.17}}, {"quantity": "reverse barrier", "definition": "The energy of the saddle less that of the path's end.", "eV": {"r²SCAN+rVV10": 0.55, "HSE06-D3(BJ)": 0.62, "rev-vdW-DF2": 0.51, "RPBE": 0.43}, "agreement": "The slab's 3 methods with dispersion span 0.11 eV, or 20% of r²SCAN+rVV10's value.", "zero_point_term_to_add_eV": {"r²SCAN+rVV10": -0.06}}, {"quantity": "largest rise", "definition": "Each method's own largest rise from one state to a later one, between the reactants and the products, among the states that it calculated. In r²SCAN+rVV10 it's from the surface before the step to the products apart.", "eV": {"r²SCAN+rVV10": 1.78, "HSE06-D3(BJ)": 1.94, "rev-vdW-DF2": 1.87, "RPBE": 1.37}, "agreement": "The slab's 3 methods with dispersion span 0.16 eV, or 9% of r²SCAN+rVV10's value."}, {"quantity": "reaction energy", "definition": "The energy of the products apart less that of the surface before the step. It's negative where the step releases energy. The surface after was relaxed from this path's end, and may not be in its lowest form.", "eV": {"r²SCAN+rVV10": 1.78, "HSE06-D3(BJ)": 1.94, "rev-vdW-DF2": 1.87, "RPBE": 1.09}, "agreement": "The slab's 3 methods with dispersion agree on the sign, and span 0.16 eV, or 9% of r²SCAN+rVV10's value. RPBE, without dispersion, has the same sign as r²SCAN+rVV10."}, {"quantity": "reaction energy to the lowest product found", "definition": "The same equation's energy, to the lowest product of a separate search over sites and conformers, which a learned potential proposed and DFT relaxed. No path to that product was calculated. This case's series take this value. Its route or site, before it relaxed: the group's β H atom goes to the Ge atom that bore the alkyl. In it Ge11 is bonded to H156, Si27, Si23 and Ge12; H156 is bonded to Ge11.", "eV": {"r²SCAN+rVV10": 1.46, "HSE06-D3(BJ)": 1.58, "rev-vdW-DF2": 1.36, "RPBE": 0.58}, "agreement": "The slab's 3 methods with dispersion agree on the sign, and span 0.22 eV, or 15% of r²SCAN+rVV10's value. RPBE, without dispersion, has the same sign as r²SCAN+rVV10."}, {"quantity": "reaction energy before anything leaves", "definition": "The energy of the path's end less that of the surface before the step.", "eV": {"r²SCAN+rVV10": 0.79, "HSE06-D3(BJ)": 0.92, "rev-vdW-DF2": 0.81, "RPBE": 0.94}, "agreement": "The slab's 3 methods with dispersion agree on the sign, and span 0.13 eV, or 16% of r²SCAN+rVV10's value. RPBE, without dispersion, has the same sign as r²SCAN+rVV10.", "zero_point_term_to_add_eV": {"r²SCAN+rVV10": -0.12}}, {"quantity": "desorption energy of what leaves", "definition": "The energy of the products apart less that of the path's end. It includes the surface's relaxation afterwards, and no barrier to it was searched for.", "eV": {"r²SCAN+rVV10": 0.99, "HSE06-D3(BJ)": 1.02, "rev-vdW-DF2": 1.06, "RPBE": 0.15}, "agreement": "The slab's 3 methods with dispersion agree on the sign, and span 0.07 eV, or 7% of r²SCAN+rVV10's value. RPBE, without dispersion, has the same sign as r²SCAN+rVV10."}], "rate_constants": {"about": "log₁₀ of rates in s⁻¹ over one saddle at one site, by harmonic transition-state theory. Each takes its method's energies, and r²SCAN+rVV10's quantum vibrations of the atoms that the zero-point terms cover, with those under 50 cm⁻¹ raised to that. The spread is that of the methods with dispersion. It isn't the whole error, since tunnelling, other paths, anharmonic motion and the other atoms' entropy are left out. None is given where a barrier is too low for the theory, or from a molecule that the method binds by under 3kT. They haven't been checked against measurements, and aren't rates of growth or etching.", "tables": [{"of": "From the surface before the step over the saddle. The products lie above this saddle, so the whole step can be far slower.", "rates": [{"celsius": 400, "log10_per_second": {"r²SCAN+rVV10": 4.3, "HSE06-D3(BJ)": 2.8, "rev-vdW-DF2": 4.5, "RPBE": 4.1}, "spread_in_decades": 1.7}, {"celsius": 600, "log10_per_second": {"r²SCAN+rVV10": 6.4, "HSE06-D3(BJ)": 5.2, "rev-vdW-DF2": 6.5, "RPBE": 6.3}, "spread_in_decades": 1.3}, {"celsius": 800, "log10_per_second": {"r²SCAN+rVV10": 7.8, "HSE06-D3(BJ)": 6.8, "rev-vdW-DF2": 7.9, "RPBE": 7.6}, "spread_in_decades": 1.1}, {"celsius": 1000, "log10_per_second": {"r²SCAN+rVV10": 8.7, "HSE06-D3(BJ)": 7.9, "rev-vdW-DF2": 8.8, "RPBE": 8.6}, "spread_in_decades": 0.9}]}, {"of": "Backwards from the path's end over the saddle. The molecule can desorb instead, so this doesn't rank gases by how readily they react.", "rates": [{"celsius": 400, "log10_per_second": {"r²SCAN+rVV10": 9.1, "HSE06-D3(BJ)": 8.6, "rev-vdW-DF2": 9.4, "RPBE": null}, "spread_in_decades": 0.8}, {"celsius": 600, "log10_per_second": {"r²SCAN+rVV10": 10.0, "HSE06-D3(BJ)": 9.6, "rev-vdW-DF2": 10.2, "RPBE": null}, "spread_in_decades": 0.6}, {"celsius": 800, "log10_per_second": {"r²SCAN+rVV10": 10.5, "HSE06-D3(BJ)": 10.2, "rev-vdW-DF2": 10.7, "RPBE": null}, "spread_in_decades": 0.5}, {"celsius": 1000, "log10_per_second": {"r²SCAN+rVV10": 10.9, "HSE06-D3(BJ)": 10.6, "rev-vdW-DF2": 11.1, "RPBE": null}, "spread_in_decades": 0.5}]}]}, "notes": ["HSE06-D3(BJ)'s exact exchange is on VASP's coarser grid (PRECFOCK = Fast). "], "states": {"about": "All of these are r²SCAN+rVV10's, unless a key names another method. An atom's number is its place in the cell, and a bonded neighbour is any atom within about 1.3 times the sum of the covalent radii, which at a saddle can be a mere contact. Energies count from the surface before the step, with any arriving gas far away. An imaginary wavenumber is from DFT's curvature along a direction that the optimiser's model gave, so its size is roughly a lower limit. Stiff vibrations are the harmonic ones above 1300 cm⁻¹, of the atoms around the reacting bonds alone. An atom's moment is that within its Voronoi cell. A slab's gap and edges are those of the whole thin slab at its k-points, surface states and underside included, so they aren't the material's own. Those points omit Γ, so they can overstate even the slab's gap, and serve only to compare states. Where a molecule has no bound empty level, its LUMO is a state of its box. The dipole is the whole cell's, and is positive where its positive end is on top. Bader's charges are left out where their basins were doubtful, and on a slab with covalent bonds between like atoms, where their signs can mislead. Hirshfeld's are on another scale, and are usually several times smaller. ", "in_order": [{"state": "the surface before the step", "is": "a minimum", "energy_eV": 0.0, "lengths_Å": {"H156–Ge7": 4.35, "C147–H156": 1.1, "Ge11–C147": 2.98, "Ge11–C146": 1.98}, "stiff_vibrations_per_cm": [1328, 1342, 1429, 2937, 3007, 3060], "bonded_neighbours_Å": {"Ge7": "Si19 2.36, Si23 2.37, Ge8 2.50", "Ge11": "C146 1.98, Si23 2.39, Si27 2.40, Ge12 2.49", "C146": "H158 1.10, H157 1.10, C147 1.53, Ge11 1.98", "C147": "H156 1.10, C152 1.52, C148 1.53, C146 1.53", "H156": "C147 1.10"}, "hirshfeld_charges_e": {"Ge7": 0.1, "Ge11": 0.11, "C146": -0.13, "C147": -0.02, "H156": 0.01}, "gap_eV": {"r²SCAN+rVV10": 0.9, "HSE06-D3(BJ)": 1.29}, "band_edges_from_the_vacuum_eV": {"r²SCAN+rVV10": {"highest_filled": -5.19, "lowest_empty": -4.29}, "HSE06-D3(BJ)": {"highest_filled": -5.34, "lowest_empty": -4.05}}, "dipole_e_Å": 0.15}, {"state": "the path's start", "is": "a minimum", "energy_eV": 0.06, "lengths_Å": {"H156–Ge7": 3.45, "C147–H156": 1.1, "Ge11–C147": 2.97, "Ge11–C146": 1.99}}, {"state": "the saddle", "is": "a saddle", "energy_eV": 1.34, "lengths_Å": {"H156–Ge7": 1.61, "C147–H156": 1.94, "Ge11–C147": 3.12, "Ge11–C146": 2.14}, "angles_deg": {"C147–H156–Ge7": 151}, "imaginary_wavenumber_per_cm": 441, "stiff_vibrations_per_cm": [1318, 1348, 1466, 1712, 3042, 3130], "bonded_neighbours_Å": {"Ge7": "H156 1.61, Si23 2.36, Si19 2.41, Ge8 2.55", "Ge11": "C146 2.14, Si23 2.36, Si27 2.40, Ge12 2.50", "C146": "H158 1.09, H157 1.09, C147 1.42, Ge11 2.14", "C147": "C146 1.42, C148 1.49, C152 1.49", "H156": "Ge7 1.61"}, "hirshfeld_charges_e": {"Ge7": 0.03, "Ge11": 0.11, "C146": -0.12, "C147": 0.11, "H156": -0.06}, "gap_eV": {"r²SCAN+rVV10": 0.8, "HSE06-D3(BJ)": 1.15}, "dipole_e_Å": 0.66}, {"state": "the path's end", "is": "a minimum", "energy_eV": 0.79, "lengths_Å": {"H156–Ge7": 1.55, "C147–H156": 3.49, "Ge11–C147": 2.68, "Ge11–C146": 2.3}, "stiff_vibrations_per_cm": [1349, 1409, 1554, 2000, 3102, 3201], "bonded_neighbours_Å": {"Ge7": "H156 1.55, Si19 2.39, Si23 2.40, Ge8 2.57", "Ge11": "C146 2.30, Si27 2.38, Si23 2.40, Ge12 2.50", "C146": "H158 1.09, H157 1.09, C147 1.38, Ge11 2.30", "C147": "C146 1.38, C148 1.49, C152 1.49", "H156": "Ge7 1.55"}, "hirshfeld_charges_e": {"Ge7": 0.02, "Ge11": 0.12, "C146": -0.08, "C147": 0.09, "H156": -0.07}, "gap_eV": {"r²SCAN+rVV10": 0.78, "HSE06-D3(BJ)": 1.12}, "dipole_e_Å": 0.54}, {"state": "the surface after the step", "is": "a minimum", "lengths_Å": {"H156–Ge7": 1.54}, "stiff_vibrations_per_cm": [2066], "bonded_neighbours_Å": {"Ge7": "H156 1.54, Si23 2.38, Si19 2.38, Ge8 2.51", "Ge11": "Si27 2.38, Si23 2.39, Ge12 2.51", "H156": "Ge7 1.54"}, "hirshfeld_charges_e": {"Ge7": 0.05, "Ge11": 0.02, "H156": -0.06}, "moments_muB": {"cell": 0.0, "Ge8": 0.58, "Ge11": -0.58}, "gap_eV": {"r²SCAN+rVV10": 0.83, "HSE06-D3(BJ)": 1.18}, "band_edges_from_the_vacuum_eV": {"r²SCAN+rVV10": {"highest_filled": -5.24, "lowest_empty": -4.42}, "HSE06-D3(BJ)": {"highest_filled": -5.35, "lowest_empty": -4.18}}, "dipole_e_Å": -0.02}, {"state": "the leaving gas", "is": "a molecule of C₄H₈", "stiff_vibrations_per_cm": [1329, 1437, 1689, 3115, 3202], "bonded_neighbours_Å": {"C146": "H157 1.09, H158 1.09, C147 1.33", "C147": "C146 1.33, C152 1.50, C148 1.50"}, "hirshfeld_charges_e": {"C146": -0.12, "C147": 0.02}, "homo_lumo_gap_eV": {"r²SCAN+rVV10": 5.78, "HSE06-D3(BJ)": 6.18}}]}, "structures": {"about": "Positions in Å of the reacting groups and the atoms that hold them, with the vacuum along +z. The slab is periodic in its plane, so two bonded atoms may be printed a cell apart. The minima and saddles are r²SCAN+rVV10's.", "the path's start": "Ge7 8.69 3.80 14.61; Ge8 11.07 3.85 15.39; Ge11 8.39 7.69 15.04; Ge12 10.89 7.69 15.00; Si19 7.76 1.78 13.80; Si23 7.78 5.80 13.71; Si27 7.79 9.57 13.70; C146 7.34 7.73 16.73; C147 6.95 6.36 17.27; C148 8.17 5.62 17.82; H149 7.91 4.61 18.14; H150 8.97 5.56 17.08; H151 8.57 6.15 18.69; C152 5.86 6.49 18.33; H153 5.57 5.51 18.72; H154 6.21 7.09 19.18; H155 4.97 6.97 17.93; H156 6.53 5.77 16.44; H157 7.91 8.30 17.47; H158 6.45 8.32 16.48", "the saddle": "Ge7 8.54 3.91 14.92; Ge8 11.05 3.89 15.40; Ge11 8.47 7.55 14.87; Ge12 10.96 7.66 14.95; Si19 7.78 1.87 13.87; Si23 7.81 5.70 13.56; Si27 7.76 9.57 13.77; C146 7.60 7.32 16.81; C147 7.51 6.03 17.42; C148 8.63 5.57 18.28; H149 8.58 4.50 18.50; H150 9.60 5.80 17.84; H151 8.57 6.12 19.23; C152 6.16 5.43 17.58; H153 6.19 4.37 17.84; H154 5.64 5.97 18.38; H155 5.55 5.56 16.68; H156 7.87 4.53 16.24; H157 8.33 7.97 17.31; H158 6.64 7.79 16.63", "the path's end": "Ge7 8.47 3.77 15.03; Ge8 11.01 3.85 15.44; Ge11 8.50 7.71 14.82; Ge12 10.99 7.68 14.95; Si19 7.81 1.85 13.77; Si23 7.77 5.69 13.77; Si27 7.77 9.66 13.64; C146 7.70 8.41 16.86; C147 7.53 7.10 17.24; C148 8.62 6.34 17.88; H149 8.90 5.46 17.28; H150 9.51 6.94 18.05; H151 8.26 5.94 18.84; C152 6.22 6.42 17.06; H153 6.34 5.44 16.59; H154 5.78 6.24 18.05; H155 5.52 7.02 16.48; H156 7.72 3.72 16.38; H157 8.59 8.96 17.17; H158 6.84 9.00 16.55"}, "notes_on_the_results": {"doubts": ["A further relaxation, which began with an unpaired electron on each lone dangling bond, lowered the surface after the step by 0.11 eV in r²SCAN+rVV10, and the values use that form. The way to it wasn't calculated, and any other state with two such bonds may be too high by about as much."]}, "run_times": ["relaxations with the learned potential PET-MAD and D3(BJ) (158 atoms): 145 s on 8 vCPUs (AMD EPYC).", "r²SCAN+rVV10 relaxation in VASP, with the learned potential PET-MAD choosing the steps, 10 runs (146 to 158 atoms): 1,118 to 5,520 s each on 32 vCPUs (AMD EPYC, Intel Xeon).", "r²SCAN+rVV10 single point in VASP, after a rough start in RPBE, 12 runs (146 to 158 atoms): 1,541 to 10,459 s each on 32 vCPUs (AMD EPYC, Intel Xeon).", "search for the step's paths with the learned potential PET-MAD and D3(BJ) (158 atoms): 1,187 s on 16 vCPUs (AMD EPYC).", "r²SCAN+rVV10 search for saddles and their ends in VASP, with the learned potential PET-MAD choosing the steps (158 atoms): 13,755 s on 32 vCPUs (AMD EPYC).", "search for the lowest product with the learned potential PET-MAD and D3(BJ) (158 atoms): 326 s on 16 vCPUs (Intel Xeon).", "r²SCAN+rVV10 relaxation of a molecule in VASP, with the learned potential PET-MAD choosing the steps (12 atoms): 134 s on 8 vCPUs (AMD EPYC).", "r²SCAN+rVV10 single point of a molecule in VASP, after a rough start in RPBE (12 atoms): 146 s on 8 vCPUs (AMD EPYC).", "rev-vdW-DF2 single point in VASP, after a rough start in RPBE, 4 runs (146 to 158 atoms): 879 to 1,763 s each on 16 vCPUs (AMD EPYC, Intel Xeon).", "RPBE single point in VASP, after a rough start in RPBE, 4 runs (146 to 158 atoms): 479 to 759 s each on 16 vCPUs (AMD EPYC).", "HSE06-D3(BJ) single point in VASP, after a rough start in RPBE, 5 runs (146 to 158 atoms): 1,566 to 7,937 s each on 32 vCPUs (AMD EPYC, Intel Xeon).", "rev-vdW-DF2 single point of a molecule in VASP, after a rough start in RPBE (12 atoms): 53 s on 8 vCPUs (Intel Xeon).", "RPBE single point of a molecule in VASP, after a rough start in RPBE (12 atoms): 32 s on 8 vCPUs (Intel Xeon).", "HSE06-D3(BJ) single point of a molecule in VASP, after a rough start in RPBE (12 atoms): 50 s on 8 vCPUs (AMD EPYC).", "rev-vdW-DF2 single point in VASP, after a rough start in RPBE (146 atoms): 537 s on 32 vCPUs (AMD EPYC).", "RPBE single point in VASP, after a rough start in RPBE (146 atoms): 1,411 s on 32 vCPUs (AMD EPYC).", "r²SCAN+rVV10 force constants by finite differences in VASP, 4 runs (146 to 158 atoms): 17,482 to 23,884 s each on 32 vCPUs (AMD EPYC, Intel Xeon).", "r²SCAN+rVV10 force constants by finite differences in VASP (12 atoms): 1,521 s on 8 vCPUs (Intel Xeon)."]}